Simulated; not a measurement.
{"formula": "Ba(XeF2)5(AsF6)2", "space_group": "Fmmm", "property": "effective masses", "method": {"name": "r²SCAN without spin–orbit coupling or phonons, as the bare bands' conductivity masses, averaged over each edge's carriers at 300 K", "program": "The DFT code and BoltzTraP2 26.3.1", "known_error": "We have no test on bands as narrow as its holes', whose masses depend strongly on the functional, and whose real carriers often hop as small polarons, while in our tests the electrons' masses of 12 semiconductors were 8% off HSE06's."}, "notes": ["A carrier's mass is the harmonic mean over directions.", "The distance to the next band is the least at one k-point, among the states within 0.1 eV of the edge.", "Spin–orbit coupling on its heavy atoms can change the masses markedly.", "Values are capped at 50 mₑ. A heavier mass is only rough, and the interpolation's noise can make it far too light.", "Coordinates of k are in the reciprocal axes of the conventional cell.", "The remaining notes are on the crystal's structure and ground state.", "The gap of a halide in r²SCAN is typically 25 to 35% too narrow, by our tests."], "values": {"electron_mass_mₑ": 1.7, "electron_masses_by_direction_mₑ": {"along c": 1.4, "along b": 1.4, "along a": 3.0}, "electron_density_of_states_mass_mₑ": 1.6, "effective_density_of_conduction_states_at_300_K_per_cm3": 4.9e+19, "conduction_bottom_at": "zone-boundary point k = (0, 1, 0)", "distance_to_the_next_conduction_band_eV": 0.24, "hole_mass_mₑ": 3.6, "hole_masses_by_direction_mₑ": {"along b": 2.4, "along a": 2.5, "along c": "over 50"}, "hole_density_of_states_mass_mₑ": 4.7, "effective_density_of_valence_states_at_300_K_per_cm3": 2.6e+20, "valence_top_at": "Γ", "distance_to_the_next_valence_band_eV": 0.15}, "structure": {"cell": {"a": 11.845, "b": 13.784, "c": 13.551}, "sites": [["Ba", "4a", 0, 0, 0], ["As", "8d", 0.25, 0, 0.25], ["Xe", "4b", 0, 0, 0.5], ["Xe", "8c", 0, 0.25, 0.25], ["Xe", "8e", 0.25, 0.25, 0], ["F", "8h", 0, 0.3543, 0], ["F", "16m", 0, 0.1772, 0.1209], ["F", "16n", 0.1295, 0, 0.1749], ["F", "16o", 0.189, 0.1139, 0], ["F", "32p", 0.1889, 0.0892, 0.3228]], "relaxed_in": "r²SCAN", "starting_structure": "a measured one from the Crystallography Open Database"}, "ground_state": {"method": "r²SCAN", "program": "dft", "energy_above_hull_meV_per_atom": 0, "magnetic_order": "none"}, "notes_on_the_results": {"notes": ["Holes, whose edge lies at Γ: 2.36 mₑ along b, 2.49 along a and 130 along c, with a harmonic mean of 3.60. Their density-of-states mass, with all bands and valleys, is 4.72 mₑ. At the edge's own wavevector, the next band lies 0.25 eV lower. Among the states within 0.1 eV of the edge, that vertical distance falls to about 0.15 eV."]}, "run_times": {"this_property": ["r²SCAN single point with band energies, 4 runs (30 atoms, 16 k-points): from 10 s (bands at 24 k-points) to 62 s (bands at 320 k-points) on 16 vCPUs (AMD EPYC), summing to 2.7 min.", "r²SCAN single point with band energies, 2 runs (30 atoms, 16 k-points): 17 s (bands at 1 k-point) and 22 s (bands at 9 k-points) on 4 vCPUs (AMD EPYC).", "BoltzTraP2, band interpolation and Boltzmann transport (30 atoms, 6 bands, 157 irreducible k-points): 3 s on 4 vCPUs (AMD EPYC).", "Together these used 45 vCPU-minutes."]}}